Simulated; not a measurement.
{"conductor": "Re (hcp)", "space_group": "P6_3/mmc (194)", "shape": "a free-standing (10-10) film with both faces ending in Re that, as cut, lies 0.80 Å above the next layer", "atoms_in_the_bare_cut's_repeat": "Re26", "nominal_thickness_nm_at_r²SCAN's_lattice": 3.11, "series": ["The (10-10) films of Re (hcp) with both faces ending in Re that, as cut, lies 0.80 Å above the next layer", "Conductors' bare films of about 3 nm in thickness"], "about": "The ballistic conductance counts the channels that are open along the current, with the atoms at rest. It's the most that this perfect periodic structure could pass, with ideal contacts, and isn't a resistivity: a real line conducts far less once it's longer than a mean free path, and roughness can scatter its surface's states most.", "method": "Plane-wave PAW DFT in VASP, in r²SCAN, PBEsol, RPBE and PBEsol+SOC, at 450 eV, with the datasets Re, about 15 Å of vacuum and no dipole correction. The structure is r²SCAN's, and in PBEsol and RPBE it's scaled evenly to that method's own bulk volume, without being relaxed again. PBEsol+SOC adds spin–orbit coupling to PBEsol's converged potential, without further self-consistency. The self-consistent run, which gives the work function, has a Gaussian smearing of 0.06 eV, and k-points that span 60 Å or more. In its fixed potential we took the bands and their slopes at 187 k-points in r²SCAN. Our own script then continued each level linearly across its cell of that mesh, found the chemical potential at 300 K, and averaged the number of open channels over the electrons' energies. The bulk's values are calculated likewise, along the same direction. The nominal thickness is that of a layer that holds the conductor's atoms at the bulk's mean volume for an atom. The excess energy is at 0 K, over as much of the bulk crystal as its atoms make. 1 fΩ m² is 10⁻¹⁵ Ω m², and one quantum is 77.5 µS.", "structure_found_by": "It's a flat cut through the crystal. It keeps r²SCAN's bulk lattice along its plane, in the shortest repeat. PBEsol relaxed all its atoms, both as cut and from a shaken start with no symmetry. The shaken one ended no lower, to within 8 meV, so r²SCAN then relaxed the other. Longer repeats and other packings weren't searched, so it needn't be the lowest form, and a real film might reconstruct or break up. r²SCAN's relaxation has 0.1 eV of smearing, and k-points that span 40 Å or more. With those it also tried a start with parallel moments and one with mixed signs. No moment of 0.1 μB stayed that lowers the cell by 3 meV, so the final runs start with no spin.", "tests": "Our sums gave free electrons' exact conductance within 1% in one, two and three dimensions, but they can miscount at a node or a small gap, usually upwards, unless the mesh there is very fine. Several metals' bulk conductances are within about 1% of those that a second code, our DFT code, gave by another method, and CoSi's and CuAl2's within 3%. A finer mesh moved most tested bulks' by at most about 1%. In seven films, of Cu, Ru, Mo, NiAl, MoP, CoSi and NbAs, a cutoff of 600 eV, 5 Å more vacuum, denser k-points or a finer mesh for the bands moved r²SCAN's conductance by at most 1.1%, its excess energy by 0.4% and its work function by 0.03 eV (0.7%). ", "lab_check": "The conductance hasn't been checked against measurements. The work functions missed our check, on 24 clean faces of ten elements, in films of 1.5 nm or more, against Derry, Kern and Worth's recommended values (as arXiv:1902.07811 quotes them). On average r²SCAN's were 0.28 eV (5.9%) off, PBEsol's 0.20 eV (4.2%) and RPBE's 0.41 eV (8.7%), mostly too low, where our mark was 5%. Their changes between faces were 38 to 43% off, against a mark of 35%, though about 89% had the right sign.", "results": {"r²SCAN": {"ballistic_conductance_along": {"[1-210]": {"in_quanta_of_2e2_over_h_per_nm_of_width": 38.3, "per_area_of_the_cross_section_per_fOhm_m2": 0.955, "the_bulk's_per_fOhm_m2": 1.11, "over_the_bulk's": 0.859, "quanta_with_the_chemical_potential_shifted_by_eV": {"-0.2": 42.5, "-0.1": 39.0, "+0.1": 40.1, "+0.2": 40.5}, "conductivity_over_the_bulk's_if_all_states_had_one_lifetime": 0.702}, "[0001]": {"in_quanta_of_2e2_over_h_per_nm_of_width": 43.4, "per_area_of_the_cross_section_per_fOhm_m2": 1.08, "the_bulk's_per_fOhm_m2": 1.51, "over_the_bulk's": 0.716, "quanta_with_the_chemical_potential_shifted_by_eV": {"-0.2": 46.8, "-0.1": 44.2, "+0.1": 44.0, "+0.2": 44.3}, "conductivity_over_the_bulk's_if_all_states_had_one_lifetime": 0.522}}, "density_of_states_at_the_chemical_potential_per_eV_and_atom_of_the_conductor": 0.769, "the_bulk's_density_of_states": 0.708, "work_function_eV": 4.72, "excess_energy_eV_per_atom": 0.182, "excess_energy_per_nominal_surface_J_m2": 3.09}, "PBEsol": {"lengths_scaled_by": 0.9967, "ballistic_conductance_along": {"[1-210]": {"in_quanta_of_2e2_over_h_per_nm_of_width": 39.1, "per_area_of_the_cross_section_per_fOhm_m2": 0.978, "the_bulk's_per_fOhm_m2": 1.16, "over_the_bulk's": 0.846, "quanta_with_the_chemical_potential_shifted_by_eV": {"-0.2": 43.9, "-0.1": 40.4, "+0.1": 41.1, "+0.2": 41.0}, "conductivity_over_the_bulk's_if_all_states_had_one_lifetime": 0.697}, "[0001]": {"in_quanta_of_2e2_over_h_per_nm_of_width": 43.7, "per_area_of_the_cross_section_per_fOhm_m2": 1.09, "the_bulk's_per_fOhm_m2": 1.54, "over_the_bulk's": 0.713, "quanta_with_the_chemical_potential_shifted_by_eV": {"-0.2": 47.5, "-0.1": 44.8, "+0.1": 45.0, "+0.2": 44.9}, "conductivity_over_the_bulk's_if_all_states_had_one_lifetime": 0.517}}, "density_of_states_at_the_chemical_potential_per_eV_and_atom_of_the_conductor": 0.8, "the_bulk's_density_of_states": 0.742, "work_function_eV": 4.8, "excess_energy_eV_per_atom": 0.193, "excess_energy_per_nominal_surface_J_m2": 3.28}, "RPBE": {"lengths_scaled_by": 1.0086, "ballistic_conductance_along": {"[1-210]": {"in_quanta_of_2e2_over_h_per_nm_of_width": 38.3, "per_area_of_the_cross_section_per_fOhm_m2": 0.948, "the_bulk's_per_fOhm_m2": 1.1, "over_the_bulk's": 0.861, "quanta_with_the_chemical_potential_shifted_by_eV": {"-0.2": 42.8, "-0.1": 39.7, "+0.1": 40.2, "+0.2": 40.0}, "conductivity_over_the_bulk's_if_all_states_had_one_lifetime": 0.703}, "[0001]": {"in_quanta_of_2e2_over_h_per_nm_of_width": 43.8, "per_area_of_the_cross_section_per_fOhm_m2": 1.08, "the_bulk's_per_fOhm_m2": 1.49, "over_the_bulk's": 0.727, "quanta_with_the_chemical_potential_shifted_by_eV": {"-0.2": 46.4, "-0.1": 45.2, "+0.1": 44.8, "+0.2": 43.7}, "conductivity_over_the_bulk's_if_all_states_had_one_lifetime": 0.528}}, "density_of_states_at_the_chemical_potential_per_eV_and_atom_of_the_conductor": 0.838, "the_bulk's_density_of_states": 0.775, "work_function_eV": 4.55, "excess_energy_eV_per_atom": 0.163, "excess_energy_per_nominal_surface_J_m2": 2.72}, "PBEsol+SOC": {"lengths_scaled_by": 0.9967, "ballistic_conductance_along": {"[1-210]": {"in_quanta_of_2e2_over_h_per_nm_of_width": 33.6, "per_area_of_the_cross_section_per_fOhm_m2": 0.841, "the_bulk's_per_fOhm_m2": 0.973, "over_the_bulk's": 0.865, "quanta_with_the_chemical_potential_shifted_by_eV": {"-0.2": 36.3, "-0.1": 33.5, "+0.1": 34.8, "+0.2": 34.3}, "conductivity_over_the_bulk's_if_all_states_had_one_lifetime": 0.695}, "[0001]": {"in_quanta_of_2e2_over_h_per_nm_of_width": 31.9, "per_area_of_the_cross_section_per_fOhm_m2": 0.8, "the_bulk's_per_fOhm_m2": 0.994, "over_the_bulk's": 0.804, "quanta_with_the_chemical_potential_shifted_by_eV": {"-0.2": 38.8, "-0.1": 33.7, "+0.1": 33.2, "+0.2": 32.7}, "conductivity_over_the_bulk's_if_all_states_had_one_lifetime": 0.548}}, "density_of_states_at_the_chemical_potential_per_eV_and_atom_of_the_conductor": 0.749, "the_bulk's_density_of_states": 0.667}}, "agreement_on_the_conductance_per_area": {"[1-210]": {"range_across_methods_as_percent_of_their_mean": 15, "it_is": "below the bulk's in every method"}, "[0001]": {"range_across_methods_as_percent_of_their_mean": 29, "it_is": "below the bulk's in every method"}}, "inside_the_film": {"about": "In r²SCAN. The shares of the conductance along [1-210] weigh each state by its projections on the atoms' spheres, which favour d orbitals.", "layers": 26, "spacings_of_the_top_layers_in_the_bulk_and_here_A": [[0.796, 0.669], [1.592, 1.588], [0.796, 0.784]], "percent_of_the_conductance_by_layer_from_the_top": [["Re", 6.0], ["Re", 4.2], ["Re", 4.3], ["Re", 3.4], ["Re", 3.5], ["Re", 3.5], ["Re", 3.8], ["Re", 3.6], ["Re", 3.5], ["Re", 3.5], ["Re", 3.6], ["Re", 3.6], ["Re", 3.5], ["Re", 3.5], ["Re", 3.6], ["Re", 3.6], ["Re", 3.5], ["Re", 3.5], ["Re", 3.6], ["Re", 3.8], ["Re", 3.5], ["Re", 3.5], ["Re", 3.4], ["Re", 4.3], ["Re", 4.2], ["Re", 5.9]], "surface_states": {"about": "States with over three quarters of their weight within 5 Å of the outermost atoms. We haven't tested which of them are topological.", "percent_of_the_conductance": 12, "percent_of_the_atoms_that_lie_there": 38}}, "structure_in_r²SCAN": {"repeat_A": [[2.7583, 0.0, 0.0], [0.0, 4.462, 0.0]], "currents'_directions": {"[1-210]": [1.0, 0.0, 0.0], "[0001]": [0.0, 1.0, 0.0]}, "atoms_A": [["Re", 1.379, 3.346, 7.641], ["Re", 0.0, 1.115, 8.31], ["Re", 0.0, 3.346, 9.897], ["Re", 1.379, 1.115, 10.682], ["Re", 1.379, 3.346, 12.298], ["Re", 0.0, 1.115, 13.089], ["Re", 0.0, 3.346, 14.687], ["Re", 1.379, 1.115, 15.482], ["Re", 1.379, 3.346, 17.073], ["Re", 0.0, 1.115, 17.869], ["Re", 0.0, 3.346, 19.464], ["Re", 1.379, 1.115, 20.26], ["Re", 1.379, 3.346, 21.852], ["Re", 0.0, 1.115, 22.648], ["Re", 0.0, 3.346, 24.24], ["Re", 1.379, 1.115, 25.036], ["Re", 1.379, 3.346, 26.631], ["Re", 0.0, 1.115, 27.427], ["Re", 0.0, 3.346, 29.018], ["Re", 1.379, 1.115, 29.813], ["Re", 1.379, 3.346, 31.411], ["Re", 0.0, 1.115, 32.202], ["Re", 0.0, 3.346, 33.818], ["Re", 1.379, 1.115, 34.603], ["Re", 1.379, 3.346, 36.19], ["Re", 0.0, 1.115, 36.859]]}, "run_times": ["r²SCAN relaxation of a bulk crystal, in VASP, 2 runs (2 atoms): 23 to 32 s each on 16 vCPUs (AMD EPYC).", "r²SCAN bands of a bulk crystal, in VASP (2 atoms): 216 s on 16 vCPUs (AMD EPYC).", "PBEsol relaxation of a bulk crystal, in VASP, 2 runs (2 atoms): 10 to 29 s each on 16 vCPUs (AMD EPYC).", "PBEsol bands of a bulk crystal, in VASP (2 atoms): 91 s on 16 vCPUs (Intel Xeon).", "RPBE relaxation of a bulk crystal, in VASP, 2 runs (2 atoms): 10 to 31 s each on 16 vCPUs (AMD EPYC, Intel Xeon).", "RPBE bands of a bulk crystal, in VASP (2 atoms): 67 s on 16 vCPUs (AMD EPYC).", "PBEsol bands with spin–orbit coupling of a bulk crystal, in VASP (2 atoms): 320 s on 16 vCPUs (Intel Xeon).", "PBEsol relaxation of a film, in VASP, 2 runs (26 atoms): 2,072 to 4,110 s each on 32 vCPUs (Intel Xeon).", "r²SCAN relaxation of a film, in VASP (26 atoms): 3,622 s on 32 vCPUs (AMD EPYC).", "r²SCAN single point of a film, in VASP, 2 runs (26 atoms): 5,442 to 7,667 s each on 32 vCPUs (AMD EPYC).", "r²SCAN bands of a film, in VASP (26 atoms): 11,721 s on 32 vCPUs (AMD EPYC).", "r²SCAN single point of a bulk crystal, in VASP (2 atoms): 50 s on 16 vCPUs (Intel Xeon).", "PBEsol bands of a film, in VASP (26 atoms): 4,503 s on 32 vCPUs (AMD EPYC).", "PBEsol single point of a bulk crystal, in VASP (2 atoms): 57 s on 16 vCPUs (AMD EPYC).", "RPBE bands of a film, in VASP (26 atoms): 3,639 s on 32 vCPUs (AMD EPYC).", "RPBE single point of a bulk crystal, in VASP (2 atoms): 52 s on 16 vCPUs (AMD EPYC).", "PBEsol bands with spin–orbit coupling of a film, in VASP (26 atoms): 21,220 s on 32 vCPUs (Intel Xeon)."]}